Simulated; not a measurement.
{"formula": "AgBr", "space_group": "Fm-3m", "property": "dielectric response", "method": {"name": "r²SCAN perturbation theory, at 0 K", "program": "dft", "known_error": "In our tests against measurements, in r²SCAN, electronic permittivities over 5, in transition metals' compounds, were typically 16% too high (12 crystals), and static ones under 20 in those compounds were 13% off (10, mostly measured at room temperature)."}, "notes": ["In our tests on crystals that have gaps under 1.5 eV and no Pb or Bi, the electronic permittivity was up to 40% off.", "The indices and the reflectance, at normal incidence, hold well below the gap and above the vibrations, and the polarisability is by Clausius and Mossotti's relation.", "The listed frequencies are harmonic, at Γ and transverse, with each degenerate set given once. Stability away from Γ wasn't calculated.", "The remaining notes are on the crystal's structure and ground state.", "r²SCAN puts Cu's and Ag's filled d levels too high, so such a compound's gap is typically 1 to 2 eV too narrow, and can close."], "caution": "Some of these results are doubtful; see the notes after them.", "values": {"static_permittivity": 12.4, "electronic_permittivity": 5.23, "ionic_permittivity": 7.19, "refractive_index": 2.29, "principal_refractive_indices": [2.286, 2.286, 2.286], "birefringence": 0.0, "reflectance_below_the_gap": 0.153, "electronic_polarisability_Å3_per_formula_unit": 6.76, "static_permittivity_tensor": [[12.4, 0, 0], [0, 12.4, 0], [0, 0, 12.4]], "electronic_permittivity_tensor": [[5.23, 0, 0], [0, 5.23, 0], [0, 0, 5.23]], "born_charges_e": [{"site": "Ag", "mean": 1.49}, {"site": "Br", "mean": -1.49}], "infrared_active_frequencies_cm-1": [82], "permittivity_that_each_adds": [7.19], "other_optical_frequencies_cm-1": [], "highest_polar_longitudinal_frequency_cm-1": 127}, "measured": ["The measured highest zone-centre phonon that isn't an LO mode is 85 cm⁻¹, at 25 K, from reflection spectra, on a bulk crystal (Strimer and co-authors).", "The measured static permittivity is 12.5, at room temperature (quoted by Young and Frederikse, Journal of Physical and Chemical Reference Data, 1973).", "The measured refractive index is 2.253, for light of 589.3 nm (quoted by Nezamabadi et al., European Journal of Mineralogy, 2025).", "A measured frequency includes anharmonicity, which a harmonic one leaves out, and a mode that the measurement doesn't see can lie higher.", "A static permittivity can change greatly with temperature where a phonon is soft.", "An index that is measured with visible or near-infrared light lies above its long-wavelength limit, and the more so the nearer the light is to the gap.", "Measured: electronic permittivity 4.62 (298 K).", "Measured: electronic permittivity 4.68 (low temperature).", "Measured: electronic permittivity 4.6.", "Measured: highest zone-centre phonon 79 cm⁻¹ (290 K, far-infrared reflection).", "Measured: refractive index 2.25 (face centered cubic, at 600 nm).", "Measured: refractive index 2.252 (cubic, 293 K).", "Measured: static permittivity 12.2 (rock salt).", "Measured: zone-centre LO phonon 135 cm⁻¹ (NaCl type, infrared reflectivity oscillator fit).", "Measured: zone-centre LO phonon 138 cm⁻¹ (NaCl type)."], "structure": {"cell": {"a": 5.786}, "sites": [["Ag", "4a", 0, 0, 0], ["Br", "4b", 0.5, 0.5, 0.5]], "relaxed_in": "r²SCAN", "starting_structure": "a measured one from the Crystallography Open Database"}, "ground_state": {"method": "r²SCAN", "program": "dft", "energy_above_hull_meV_per_atom": 0, "magnetic_order": "none"}, "notes_on_the_results": {"notes": ["The k-mesh may be coarse for the vibrations. It wasn't refined further, since a small error in their forces would change the static permittivity by under 4%.", "The ions' part of the static permittivity comes from the vibration at 82 cm⁻¹, whose kinetic energy is 57% Br and 43% Ag.", "The structure's symmetry forbids piezoelectricity."]}, "run_times": {"this_property": ["r²SCAN DFPT Γ-point phonons, permittivity and Born charges with their ground state (2 atoms, 6×6×6 k-mesh, further k-points of its own for the field's response): 5 s on 4 vCPUs (Intel Xeon 6975P-C)."]}}